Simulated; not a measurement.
{"formula": "KPdF3", "space_group": "Pm-3m", "property": "phonon spectrum", "method": {"name": "harmonic phonons by finite displacements in r²SCAN", "program": "Our DFT code for the forces and phonopy 4.13 for the interpolation, with our own scripts for the force constants and sums", "known_error": "In our tests of r²SCAN, 11 of 136 crystals with a measured structure had an imaginary mode, and in 7 crystals whose lowest mode was at 20i to 73i cm⁻¹, VASP's lay within 9 cm⁻¹ of it."}, "notes": ["The force constants are from frozen waves at 5 distinct wavevectors, on a superlattice that is at least 12 Å across.", "The LO–TO splitting is from Born charges and ε∞ found by perturbation theory in our DFT code with PBEsol+U, on the crystal as relaxed in PBEsol+U, with a U of 3.5 eV on Pd, so the longitudinal modes and the highest frequency are less sure than the rest.", "The optical frequencies at Γ are without the shift of the longitudinal modes.", "The zone's boundary is listed only where a wave doubles the cell.", "The dispersion's lines are in the reciprocal axes of the conventional cell, and run from Γ up to the wave that doubles the primitive cell. A point with * is interpolated, which is least sure for the lowest branches, and can make a real mode imaginary. At ζ = 0 the longitudinal modes have their shift for that direction.", "A negative frequency is an imaginary one.", "The remaining notes are on the crystal's structure and ground state.", "A real form can lie above another if it is made at high pressure or temperature. DFT can also misrank two forms, as r²SCAN puts rutile above anatase, and hcp Co above bcc.", "r²SCAN can choose the wrong magnetic order, or give one to a crystal that really has none."], "caution": "Some of these results are doubtful; see the notes after them.", "values": {"has_imaginary_modes": true, "most_imaginary_frequency_cm-1": -73, "most_imaginary_at": "R", "highest_frequency_cm-1": 518, "optical_frequencies_at_gamma_cm-1": [72, 72, 72, 144, 144, 144, 181, 181, 181, 463, 463, 463], "highest_longitudinal_frequency_at_gamma_cm-1": 518, "frequencies_at_zone_boundary_cm-1": {"R": [-73, -73, -73, 78, 78, 78, 169, 169, 169, 218, 218, 218, 394, 394, 451], "M": [-71, 62, 85, 85, 97, 97, 100, 141, 141, 180, 238, 238, 393, 437, 461], "X": [64, 64, 66, 66, 96, 96, 124, 142, 152, 168, 168, 261, 423, 462, 462]}, "dispersion_cm-1": {"(ζ, 0, 0)": {"ζ = 0": [0, 0, 0, 72, 72, 106, 144, 144, 144, 181, 181, 193, 463, 463, 518], "ζ = 1/8*": [19, 19, 54, 71, 71, 111, 141, 141, 145, 178, 178, 200, 463, 463, 507], "ζ = 1/4*": [36, 36, 68, 68, 95, 123, 130, 130, 148, 173, 173, 220, 464, 464, 479], "ζ = 3/8*": [53, 53, 65, 65, 111, 111, 117, 137, 151, 169, 169, 246, 442, 463, 463], "ζ = 1/2": [64, 64, 66, 66, 96, 96, 124, 142, 152, 168, 168, 261, 423, 462, 462]}, "(ζ, ζ, 0)": {"ζ = 0": [0, 0, 0, 72, 72, 106, 144, 144, 144, 181, 181, 193, 463, 463, 518], "ζ = 1/8*": [27, 47, 64, 70, 80, 105, 137, 138, 147, 175, 184, 202, 453, 464, 507], "ζ = 1/4*": [49, 65, 71, 81, 96, 119, 123, 127, 154, 157, 200, 219, 429, 465, 481], "ζ = 3/8*": [-36, 62, 71, 83, 89, 105, 130, 136, 138, 171, 225, 233, 404, 451, 463], "ζ = 1/2": [-71, 62, 85, 85, 97, 97, 100, 141, 141, 180, 238, 238, 393, 437, 461]}, "(ζ, ζ, ζ)": {"ζ = 0": [0, 0, 0, 72, 72, 106, 144, 144, 144, 181, 181, 193, 463, 463, 518], "ζ = 1/8*": [50, 50, 72, 78, 78, 101, 131, 143, 143, 180, 180, 203, 454, 454, 508], "ζ = 1/4": [70, 70, 77, 77, 86, 89, 130, 146, 146, 189, 189, 217, 432, 432, 486], "ζ = 3/8*": [-38, -38, -38, 77, 77, 79, 161, 163, 163, 208, 208, 219, 407, 407, 462], "ζ = 1/2": [-73, -73, -73, 78, 78, 78, 169, 169, 169, 218, 218, 218, 394, 394, 451]}}, "density_of_states": {"bin_width_cm-1": 40, "percent_of_modes": [1, 22, 16, 17, 12, 8, 2, 0, 0, 1, 7, 10, 2], "percent_imaginary": 2.8}, "mean_frequency_cm-1": null, "zero_point_energy_meV_per_atom": null, "vibrational_entropy_J_per_K_mol_atoms": null, "isochoric_heat_capacity_J_per_K_mol_atoms": null}, "structure": {"cell": {"a": 4.265}, "sites": [["K", "1a", 0, 0, 0], ["Pd", "1b", 0.5, 0.5, 0.5], ["F", "3c", 0, 0.5, 0.5]], "relaxed_in": "r²SCAN", "starting_structure": "a calculated one from the Materials Project"}, "ground_state": {"method": "r²SCAN", "program": "our DFT code", "energy_above_hull_meV_per_atom": 7, "magnetic_order": "antiferromagnetic"}, "notes_on_the_results": {"notes": ["There are imaginary modes at 2 of the 5 wavevectors that were calculated. The lowest calculated mode is 73i cm⁻¹ at R. It has 100% of its kinetic energy on F. F moves furthest. So the crystal would distort at 0 K, unless zero-point motion prevents it. Heat can make such a structure stable, which harmonic phonons can't show.", "The sums over the modes don't count as values, since they need every mode to be real. With every imaginary mode, which is 2.8% of all, taken as a real one of the same size, the sums over the zone give a mean frequency of 187 cm⁻¹, a zero-point energy of 34.8 meV per atom, and at 298 K an entropy of 35.3 and a heat capacity of 22.7 J/(K·mol of atoms). The lowest gap in the spectrum runs from 261 to 393 cm⁻¹.", "The forces are those of its calculated antiferromagnetic order at 0 K.", "The remaining notes are on the crystal's structure and ground state.", "The crystal lies 7 meV per atom above another structure of this formula, one from our own calculations in space group Pnma.", "Without a U, the gap in r²SCAN of a compound with moments on an open d shell can be several times too narrow."]}, "run_times": {"this_property": ["Our DFT code, r²SCAN single point (10 atoms, 6×6×6 k-mesh, spin-polarised): 15 s on 4 vCPUs (AMD EPYC).", "Our DFT code, r²SCAN single point, 11 runs (spin-polarised): from 11 s (10 atoms, 6×6×6 k-mesh) to 32 s (20 atoms, 108 k-points) on 16 vCPUs (AMD EPYC), summing to 3.2 min.", "Our DFT code, PBEsol+U single point, 2 runs (10 atoms, spin-polarised): 6 s (4×4×4 k-mesh) and 7 s (6×6×6 k-mesh) on 4 vCPUs (AMD EPYC).", "Our DFT code, PBEsol+U relaxation (10 atoms, 4×4×4 k-mesh, spin-polarised, 4 steps): 10 s on 4 vCPUs (AMD EPYC).", "Our DFT code, PBEsol+U single point with band energies, 6 runs (10 atoms, 6×6×6 k-mesh, spin-polarised): from 9 s (bands at 15 k-points) to 12 s (bands at 30 k-points) on 4 vCPUs (AMD EPYC), summing to 64 s.", "Our DFT code, PBEsol+U DFPT permittivity and Born charges with their ground state (10 atoms, 5×5×5 k-mesh, further k-points of its own for the field's response, spin-polarised): 14 s on 16 vCPUs (AMD EPYC).", "phonopy, phonon spectrum and thermal properties from given force constants (5 atoms): 1 s on 4 vCPUs (AMD EPYC).", "phonopy, phonon density of states from given force constants (5 atoms): 1 s on 4 vCPUs (AMD EPYC).", "phonopy, phonon dispersion from given force constants (5 atoms): 2 s on 4 vCPUs (AMD EPYC).", "Together these used 63 vCPU-minutes."]}}